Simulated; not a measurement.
{"formula": "Ca2Zn2Ge3", "space_group": "Cmcm", "property": "electric field gradients and quadrupole couplings", "method": {"name": "r²SCAN", "program": "dft", "known_error": "In our tests on 74 crystals, 83 quadrupole couplings of various elements lay typically 10% from the measured ones, and within 25% four times in five, though small ones can be far off."}, "notes": ["The gradients are for atoms at rest. Vzz is the tensor's principal value of largest size. A coupling is the size of eQVzz/h, for the isotope's tabulated quadrupole moment Q (Stone, IAEA, INDC(NDS)-0833, 2021). A site's number counts its element's sites in the structure's order."], "caution": "Some of these results are doubtful; see the notes after them.", "values": {"sites": {"Ca1": {"Vzz_1e21_V_per_m2": -1.36, "asymmetry": 0.05, "isotope": "43Ca", "quadrupole_coupling_size_MHz": 1.34, "highest_NQR_line_MHz": 0.287}, "Ca2": {"Vzz_1e21_V_per_m2": 0.82, "asymmetry": 0.0, "isotope": "43Ca", "quadrupole_coupling_size_MHz": 0.806, "highest_NQR_line_MHz": 0.173}, "Zn": {"Vzz_1e21_V_per_m2": -2.23, "asymmetry": 0.68, "Vzz_axis": "at 48° to its shortest bond (to Ge)", "isotope": "67Zn", "quadrupole_coupling_size_MHz": 6.57, "highest_NQR_line_MHz": 1.83}, "Ge1": {"Vzz_1e21_V_per_m2": -6.07, "asymmetry": 0.71, "isotope": "73Ge", "quadrupole_coupling_size_MHz": 28.7, "highest_NQR_line_MHz": 4.59}, "Ge2": {"Vzz_1e21_V_per_m2": -10.8, "asymmetry": 0.41, "isotope": "73Ge", "quadrupole_coupling_size_MHz": 51.2, "highest_NQR_line_MHz": 8.42}}}, "structure": {"cell": {"a": 4.524, "b": 18.486, "c": 6.776}, "sites": [["Ca", "4c", 0, 0.0493, 0.25], ["Ca", "4c", 0, 0.8466, 0.25], ["Zn", "8f", 0, 0.3098, 0.5597], ["Ge", "4c", 0, 0.2236, 0.25], ["Ge", "8f", 0, 0.4377, 0.0672]], "relaxed_in": "r²SCAN", "starting_structure": "a calculated one from the Alexandria database"}, "ground_state": {"method": "r²SCAN", "program": "dft", "energy_above_hull_meV_per_atom": 63, "magnetic_order": "none"}, "notes_on_the_results": {"notes": ["At Ca1, Ca2, Ge1 and Ge2, a coarser mesh of k-points may change the gradient by up to a quarter, or by 0.04 × 10²¹ V/m² where it is small."]}, "run_times": {"this_property": ["r²SCAN single point with electric field gradients, 2 runs (14 atoms): 21 s (360 k-points) and 23 s (756 k-points) on 16 vCPUs."]}}